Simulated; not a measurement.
{"formula": "K2SO3", "space_group": "P-3m1", "property": "Seebeck coefficient against doping and temperature", "of": {"carriers": "electrons"}, "method": {"name": "Boltzmann equation at a constant relaxation time, on HSE06's bands with spin–orbit coupling", "program": "The DFT code and BoltzTraP2 26.3.1", "known_error": "In our only tests with gaps over 1 eV in r²SCAN, on three oxides and TiCoSb, whose gaps reach 2.2 eV, it fell short of all 14 measured coefficients, typically by a third. Our tests had bands that were fitted to HSE06's levels at fewer k-points."}, "notes": ["Each mass is that of one parabolic band with as many electrons and the same conductivity or Seebeck coefficient.", "The values without an axis are for grains of all orientations side by side.", "While one sign of carrier conducts, the coefficient depends on how the relaxation time changes with energy, and not on its length. The second set of values has scattering in proportion to the density of states, which in doped crystals missed measurements by more, nearly always falling short, and sometimes had the wrong sign.", "Doping only moves the Fermi level in the static crystal's bands, which is crude at 10²¹ per cm³. Phonon drag and polarons are left out, and whether the crystal can be so doped or so heated isn't calculated.", "The remaining notes are on the crystal's structure and ground state.", "The gap in r²SCAN is typically 20 to 30% too narrow, by our tests."], "caution": "Some of these results are doubtful; see the notes after them.", "values": {"net_doping_per_cm3": [1e+18, 1e+19, 1e+20, 1e+21], "seebeck_coefficient_microvolt_per_K": {"300 K": [-663, -466, -274, -122], "600 K": [-758, -559, -362, -172], "900 K": [-792, -594, -395, -198]}, "seebeck_coefficient_with_scattering_by_density_of_states_microvolt_per_K": {"300 K": [-587, -389, -198, -63], "600 K": [-695, -497, -301, -127], "900 K": [-751, -553, -356, -168]}, "seebeck_coefficient_by_axis_microvolt_per_K": {"a": {"300 K": [-657, -459, -268, -116], "600 K": [-754, -556, -359, -171], "900 K": [-794, -596, -398, -203]}, "c": {"300 K": [-674, -476, -286, -132], "600 K": [-763, -564, -367, -172], "900 K": [-788, -590, -392, -191]}}, "conductivity_over_relaxation_time_1e18_per_ohm_m_s": {"300 K": [0.012, 0.12, 1.1, 9.7], "600 K": [0.0091, 0.091, 0.9, 8.2], "900 K": [0.0073, 0.073, 0.72, 6.7]}, "conductivity_over_relaxation_time_by_axis_1e18_per_ohm_m_s": {"a": {"300 K": [0.011, 0.11, 1.1, 8.5], "600 K": [0.008, 0.08, 0.79, 7.1], "900 K": [0.0065, 0.064, 0.64, 5.9]}, "c": {"300 K": [0.013, 0.13, 1.3, 12], "600 K": [0.011, 0.11, 1.1, 10], "900 K": [0.009, 0.09, 0.9, 8.3]}}, "fermi_level_above_the_conduction_band_bottom_eV": {"300 K": [-0.13, -0.07, -0.01, 0.08], "600 K": [-0.33, -0.21, -0.09, 0.05], "900 K": [-0.55, -0.38, -0.2, 0.0]}, "conductivity_mass_in_electron_masses": {"300 K": [2.4, 2.4, 2.5, 2.9], "600 K": [3.1, 3.1, 3.1, 3.5], "900 K": [3.9, 3.9, 3.9, 4.2]}, "seebeck_mass_in_electron_masses": {"300 K": [3.7, 3.7, 3.9, 4.6], "600 K": [3.9, 3.9, 3.9, 3.7], "900 K": [3.4, 3.4, 3.3, 3.1]}, "highest_power_factor_over_relaxation_time_1e10_W_per_m_K2_s": {"300 K": 15, "600 K": 24, "900 K": 26}, "doping_at_that_power_factor_per_cm3": {"300 K": 1e+21, "600 K": 9e+20, "900 K": 1e+21}, "seebeck_coefficient_at_that_power_factor_microvolt_per_K": {"300 K": -122, "600 K": -178, "900 K": -198}, "gap_of_these_bands_eV": 6.37}, "structure": {"cell": {"a": 5.945, "c": 6.953}, "sites": [["K", "1a", 0, 0, 0], ["K", "1b", 0, 0, 0.5], ["K", "2d", "1/3", "2/3", 0.1724], ["S", "2d", "1/3", "2/3", 0.6795], ["O", "6i", 0.1973, 0.8027, 0.7682]], "relaxed_in": "r²SCAN", "starting_structure": "a calculated one from the Materials Project"}, "ground_state": {"method": "r²SCAN", "program": "dft", "energy_above_hull_meV_per_atom": 86, "magnetic_order": "none"}, "notes_on_the_results": {"notes": ["HSE06's levels were calculated at every k-point. A rough fit to them, from r²SCAN's bands, served only to choose the first of those k-points.", "The bands have a gap of 6.37 eV, against a gap of 5.36 eV in r²SCAN with spin–orbit coupling.", "Within 0.3 eV of their bottom, the conduction bands have minima at K (2 valleys), at Γ (one valley, 0.21 eV higher) and at A (one valley, 0.28 eV higher). Valleys with a barrier of under 15 meV between them count as one. Where two bands cross, the interpolation can make the crossing look like a valley.", "The sums count the calculated bands' states within 1.2 eV of the band edges, with BoltzTraP2's limit on the Fermi function's argument (fd._FD_XMAX) set to 60. For the second set, our script finds the mean squared velocity at each energy in bins of 0.005 meV, on up to eight randomly shifted k-meshes.", "BoltzTraP2 interpolated the bands from 82 k-points that symmetry leaves distinct, and misses further points near the edges by about 3 meV. As a check, the sums were repeated with those further points in the interpolation, with other random shifts. That changes the given tables of Seebeck coefficients and conductivities by 1% or less, with a coefficient's size taken as at least 86 μV/K and at most 500.", "The highest power factor is sought among the dopings of 10¹⁷ to 10²¹ per cm³ that give the coefficient the carriers' own sign, and leave the Fermi level within 0.5 eV of the gap. At 300 and 900 K it is still rising at one of those limits."]}, "run_times": {"this_property": ["r²SCAN+SOC single point with band energies, 4 runs (12 atoms, 4×4×4 k-mesh): from 5 s (bands at 4 k-points) to 28 s (bands at 91 k-points) on 16 vCPUs, summing to 54 s.", "Gaussian-process model of a hybrid's correction to the bands, 4 runs: 1 to 2 s each on 4 vCPUs (Intel Xeon), summing to 6 s.", "HSE06+SOC single point with band energies, 3 runs (12 atoms, 18 k-points, light settings): from 79 s (bands at 20 k-points) to 2.2 min (bands at 28 k-points) on 16 vCPUs, summing to 5.3 min.", "HSE06+SOC single point with band energies (12 atoms, 18 k-points, bands at 122 k-points, light settings): 24 min on 16 vCPUs (Intel Xeon).", "BoltzTraP2, band interpolation and Boltzmann transport, 2 runs (12 atoms, 8 bands): 13 s (82 irreducible k-points) and 19 s (122 irreducible k-points) on 4 vCPUs (AMD EPYC).", "BoltzTraP2, band interpolation and search for valleys (12 atoms, 8 bands, 82 irreducible k-points): 2 s on 4 vCPUs (AMD EPYC).", "Together these used 8.2 vCPU-hours."]}}